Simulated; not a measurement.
{"series": "dissociative adsorption, as the site changes (reaction: CH₃Cl(g) → CH₃* + Cl*; crystal: 4H-SiC; face: (000-1) with bilayer steps; cover of the other sites: H)", "what_changes": "the site", "about": "These values are gathered from the members' own records, and the series may have further members that aren't given here. A pair of members is compared in the methods that have both. The methods disagree on it if two put it in opposite orders, each by more than any stated margin, and it's otherwise too close to tell if one is within that margin. Signs are counted likewise. A percentage is null where the mean size is within the margin. Agreement between methods doesn't show that they're right.", "quantities": [{"quantity": "the barrier from the lowest earlier minimum on the surface to the saddle, in eV"}, {"quantity": "the largest rise on the whole way from the reactants to the products, any desorption included, in eV"}, {"quantity": "the saddle's energy from the gas, in eV"}, {"quantity": "the adsorption energy, in eV", "methods_and_checks": [{"for": ["at an atom of a step's edge and a top atom bonded to it (bare Si and bare C)"], "about": "Plane-wave PAW DFT on slabs in the DFT code, with no zero-point terms. A learned potential proposed the structures, r²SCAN+rVV10 converged them, and any other method is a single point on those. This sort of step missed our check against measurements. Against 3 measured activation energies of hydrides' and HCl's sticking on Si(001) and Ge(001), with zero-point terms added and the lowest of our mechanisms for each, r²SCAN+rVV10 was off by 0.33 eV on average (98% of their mean size), and too low in each. On the same structures the error was 0.26 eV (77%) in HSE06-D3(BJ), 0.21 eV (62%) in rev-vdW-DF2, 0.19 eV (57%) in RPBE. An apparent activation energy of sticking is only a rough measure of the saddle's energy from the gas. RPBE has no dispersion term, so can put a state that dispersion binds, as it does a large adsorbed molecule, far too high. The methods' agreement is therefore also counted without it. A value “on a cluster” is a hybrid's on the slab, corrected to the named method on a cluster that is cut from it, and so isn't independent of that hybrid's."}, {"for": ["at an atom of a step's edge and the lower terrace's nearest (bare Si and bare C)"], "about": "Plane-wave PAW DFT on slabs in the DFT code, with no zero-point terms. A learned potential proposed the structures, r²SCAN+rVV10 converged them, and any other method is a single point on those. This sort of step missed our check against measurements. Against 3 measured activation energies of hydrides' and HCl's sticking on Si(001) and Ge(001), with zero-point terms added and the lowest of our mechanisms for each, r²SCAN+rVV10 was off by 0.33 eV on average (98% of their mean size), and too low in each. On the same structures the error was 0.26 eV (77%) in HSE06-D3(BJ), 0.21 eV (62%) in rev-vdW-DF2, 0.19 eV (57%) in RPBE. An apparent activation energy of sticking is only a rough measure of the saddle's energy from the gas. RPBE has no dispersion term, so can put a state that dispersion binds, as it does a large adsorbed molecule, far too high. The methods' agreement is therefore also counted without it."}], "members": [{"member": "at an atom of a step's edge and a top atom bonded to it (bare Si and bare C)", "r²SCAN+rVV10": -0.59, "HSE06-D3(BJ)": -0.66, "rev-vdW-DF2": -0.54, "RPBE": 0.08, "ωB97M-V on a cluster": -0.64}, {"member": "at an atom of a step's edge and the lower terrace's nearest (bare Si and bare C)", "note": "Its own record lists a doubt. Its reaction energy is for the product in which CH₃ goes to the C atom and Cl to the Si atom, and its other values are for a path on which CH₃ goes to the Si atom and Cl to the C atom.", "r²SCAN+rVV10": -0.68, "HSE06-D3(BJ)": -0.9, "rev-vdW-DF2": -0.76, "RPBE": -0.05}], "agreement": {"margin": 0.03, "all methods but RPBE and ωB97M-V on a cluster": {"on_each_member's_sign": {"agree": 2, "disagree": 0}, "on_each_pair's_order": {"agree": 1, "disagree": 0}}, "all methods": {"on_each_member's_sign": {"agree": 1, "disagree": 1}, "on_each_pair's_order": {"agree": 1, "disagree": 0}}, "HSE06-D3(BJ) against r²SCAN+rVV10": {"on_each_member's_sign": {"agree": 2, "disagree": 0}, "on_each_pair's_order": {"agree": 1, "disagree": 0}, "mean_difference": -0.145, "mean_absolute_difference_as_percent_of_the_mean_size": 22.8, "mean_absolute_difference_in_changes_between_members_as_percent_of_their_mean_size": 166.7}, "rev-vdW-DF2 against r²SCAN+rVV10": {"on_each_member's_sign": {"agree": 2, "disagree": 0}, "on_each_pair's_order": {"agree": 1, "disagree": 0}, "mean_difference": -0.015, "mean_absolute_difference_as_percent_of_the_mean_size": 10.2, "mean_absolute_difference_in_changes_between_members_as_percent_of_their_mean_size": 144.4}, "RPBE against r²SCAN+rVV10": {"on_each_member's_sign": {"agree": 1, "disagree": 1}, "on_each_pair's_order": {"agree": 1, "disagree": 0}, "mean_difference": 0.65, "mean_absolute_difference_as_percent_of_the_mean_size": 102.4, "mean_absolute_difference_in_changes_between_members_as_percent_of_their_mean_size": 44.4}}}, {"quantity": "the reaction energy, in eV", "methods_and_checks": [{"for": ["at an atom of a step's edge and a top atom bonded to it (bare Si and bare C)"], "about": "Plane-wave PAW DFT on slabs in the DFT code, with no zero-point terms. A learned potential proposed the structures, r²SCAN+rVV10 converged them, and any other method is a single point on those. This sort of step missed our check against measurements. Against 3 measured activation energies of hydrides' and HCl's sticking on Si(001) and Ge(001), with zero-point terms added and the lowest of our mechanisms for each, r²SCAN+rVV10 was off by 0.33 eV on average (98% of their mean size), and too low in each. On the same structures the error was 0.26 eV (77%) in HSE06-D3(BJ), 0.21 eV (62%) in rev-vdW-DF2, 0.19 eV (57%) in RPBE. An apparent activation energy of sticking is only a rough measure of the saddle's energy from the gas. RPBE has no dispersion term, so can put a state that dispersion binds, as it does a large adsorbed molecule, far too high. The methods' agreement is therefore also counted without it. A value “on a cluster” is a hybrid's on the slab, corrected to the named method on a cluster that is cut from it, and so isn't independent of that hybrid's."}, {"for": ["at an atom of a step's edge and the lower terrace's nearest (bare Si and bare C)", "at two neighbouring atoms of a step's edge (bare Si and bare Si)"], "about": "Plane-wave PAW DFT on slabs in the DFT code, with no zero-point terms. A learned potential proposed the structures, r²SCAN+rVV10 converged them, and any other method is a single point on those. This sort of step missed our check against measurements. Against 3 measured activation energies of hydrides' and HCl's sticking on Si(001) and Ge(001), with zero-point terms added and the lowest of our mechanisms for each, r²SCAN+rVV10 was off by 0.33 eV on average (98% of their mean size), and too low in each. On the same structures the error was 0.26 eV (77%) in HSE06-D3(BJ), 0.21 eV (62%) in rev-vdW-DF2, 0.19 eV (57%) in RPBE. An apparent activation energy of sticking is only a rough measure of the saddle's energy from the gas. RPBE has no dispersion term, so can put a state that dispersion binds, as it does a large adsorbed molecule, far too high. The methods' agreement is therefore also counted without it."}], "members": [{"member": "at an atom of a step's edge and a top atom bonded to it (bare Si and bare C)", "r²SCAN+rVV10": -4.08, "HSE06-D3(BJ)": -4.2, "rev-vdW-DF2": -3.88, "RPBE": -3.03, "ωB97M-V on a cluster": -4.22}, {"member": "at an atom of a step's edge and the lower terrace's nearest (bare Si and bare C)", "note": "Its own record lists a doubt. Its reaction energy is for the product in which CH₃ goes to the C atom and Cl to the Si atom, and its other values are for a path on which CH₃ goes to the Si atom and Cl to the C atom.", "r²SCAN+rVV10": -3.74, "HSE06-D3(BJ)": -4.04, "rev-vdW-DF2": -3.64, "RPBE": -2.62}, {"member": "at two neighbouring atoms of a step's edge (bare Si and bare Si)", "note": "Its own record lists a doubt. The program warned of one of its states in RPBE.", "r²SCAN+rVV10": -4.67, "HSE06-D3(BJ)": -4.87, "rev-vdW-DF2": -4.5, "RPBE": -3.61, "ωB97M-V": -5.2}], "agreement": {"margin": 0.03, "all methods but RPBE and ωB97M-V on a cluster": {"on_each_member's_sign": {"agree": 3, "disagree": 0}, "on_each_pair's_order": {"agree": 3, "disagree": 0}}, "all methods": {"on_each_member's_sign": {"agree": 3, "disagree": 0}, "on_each_pair's_order": {"agree": 3, "disagree": 0}}, "HSE06-D3(BJ) against r²SCAN+rVV10": {"on_each_member's_sign": {"agree": 3, "disagree": 0}, "on_each_pair's_order": {"agree": 3, "disagree": 0}, "mean_difference": -0.207, "mean_absolute_difference_as_percent_of_the_mean_size": 5.0, "mean_absolute_difference_in_changes_between_members_as_percent_of_their_mean_size": 19.4}, "rev-vdW-DF2 against r²SCAN+rVV10": {"on_each_member's_sign": {"agree": 3, "disagree": 0}, "on_each_pair's_order": {"agree": 3, "disagree": 0}, "mean_difference": 0.157, "mean_absolute_difference_as_percent_of_the_mean_size": 3.8, "mean_absolute_difference_in_changes_between_members_as_percent_of_their_mean_size": 10.8}, "RPBE against r²SCAN+rVV10": {"on_each_member's_sign": {"agree": 3, "disagree": 0}, "on_each_pair's_order": {"agree": 3, "disagree": 0}, "mean_difference": 1.08, "mean_absolute_difference_as_percent_of_the_mean_size": 25.9, "mean_absolute_difference_in_changes_between_members_as_percent_of_their_mean_size": 7.5}}}]}